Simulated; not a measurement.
{"formula": "CsRbSnI4", "space_group": "I4mm", "property": "relaxed structure and formation energy", "method": {"name": "r²SCAN+rVV10", "program": "our DFT code"}, "notes": ["A learned potential took the relaxation's first steps, and DFT finished it. No distortion of lower symmetry was looked for, except any that an order of spins or orbitals brings, so the crystal may be unstable against one.", "The values with spin–orbit coupling rest on a further run, with no atom moved. All the others leave it out. In our tests on six compounds, our DFT code and VASP differed by 0.01 eV per atom on average in the coupling's effect on the formation energy.", "The hull is built from a list of measured and predicted phases of these elements, in the same method. Most of those were relaxed by a learned potential and then loosely by DFT, which in a few left the potential's cell as it was.", "A label such as I1 counts that element's sites, in the structure's order.", "The formation energy is relative to bcc Cs, bcc Rb, grey Sn and solid I₂.", "Our list of phases has no other structure of this formula, so none was compared.", "With spin–orbit coupling a gap in r²SCAN+rVV10 is usually too narrow, so it needn't be nearer the real one than the gap without."], "caution": "Some of these results are doubtful; see the notes after them.", "structure": {"cell": {"a": 6.091, "c": 18.753}, "sites": [["Cs", "2a", 0, 0, 0], ["Rb", "2a", 0, 0, 0.2733], ["Sn", "2a", 0, 0, 0.6367], ["I", "2a", 0, 0, 0.4668], ["I", "2a", 0, 0, 0.8025], ["I", "4b", 0, 0.5, 0.1401]], "relaxed_in": "r²SCAN+rVV10", "before_relaxation": {"source": "a calculated one from the Alexandria database", "space_group": "I4mm", "cell": {"a": 6.239, "c": 19.088}, "sites": [["Cs", "2a", 0, 0, 0], ["Rb", "2a", 0, 0, 0.2762], ["Sn", "2a", 0, 0, 0.6381], ["I", "2a", 0, 0, 0.4695], ["I", "2a", 0, 0, 0.8026], ["I", "4b", 0, 0.5, 0.1418]]}}, "values": {"formation_energy_eV_per_atom": -1.205, "energy_above_hull_meV_per_atom": 49, "cohesive_energy_eV_per_atom": 2.76, "band_gap_eV": 0.94, "gap_is_direct": true, "least_direct_gap_eV": 0.94, "density_g_per_cm3": 4.03, "volume_Å3_per_atom": 49.69, "magnetic_order": "none", "formation_energy_with_spin_orbit_eV_per_atom": -1.188, "band_gap_with_spin_orbit_eV": 0.73, "least_direct_gap_with_spin_orbit_eV": 0.73, "dimensions_of_bonding": 3, "is_polar": true, "nearest_neighbours_Å": {"Sn–I": 3.05, "Rb–I": 3.63, "Cs–I": 3.7}, "neighbours": {"Cs": "9 I (1 at 3.70, 4 at 4.02 and 4 at 4.35 Å)", "Rb": "9 I (1 at 3.63, 4 at 3.94 and 4 at 4.34 Å)", "Sn": "6 I (4 at 3.05, 1 at 3.11 and 1 at 3.19 Å) [SnI₆ octahedron]", "I1": "1 Sn at 3.19 Å, 1 Rb at 3.63 Å and 4 Cs at 4.35 Å", "I2": "1 Sn at 3.11 Å, 1 Cs at 3.70 Å and 4 Rb at 4.34 Å", "I3": "2 Sn at 3.05 Å (178° apart), 2 Rb at 3.94 Å and 2 Cs at 4.02 Å"}, "lowest_mixture_of_other_formulas": [{"formula": "CsSnI3", "space_group": "Pnma", "share_of_atoms": 0.536, "formation_energy_eV_per_atom": -1.071, "structure_is_from": "the Materials Project"}, {"formula": "Rb4SnI6", "space_group": "R-3c", "share_of_atoms": 0.393, "formation_energy_eV_per_atom": -1.405, "structure_is_from": "Alexandria"}, {"formula": "CsI", "space_group": "Pm-3m", "share_of_atoms": 0.071, "formation_energy_eV_per_atom": -1.802, "structure_is_from": "the Materials Project"}], "energy_above_that_mixture_meV_per_atom": 49}, "notes_on_the_results": {"notes": ["Through its 6 I, Sn shares corners with 4 Sn (Sn–I–Sn 178°). That count leaves out Cs and Rb.", "No moments survive from a start with parallel spins.", "The band gap is direct, at the zone-boundary point k = (0.5, 0.5, 0). Here k is in the reciprocal axes of the conventional cell.", "At its size, the gap in r²SCAN+rVV10 is typically 20 to 40% too narrow, by our tests, and can be under half the real one."], "on_the_method": {"known_error": "On compounds with a large volume per atom in our tests, it missed measured formation enthalpies by 0.06 eV per atom and volumes by 1.7% on average. Its competing phases and elements may have used any of our builds. Put on one zero, their energies agreed within 0.13 meV per atom in nine of ten, but about one magnetic run in fifty ended in another state."}}, "run_times": {"relaxation_and_ground_state": ["The learned potential PET-MAD, first guess at the structure, which DFT may not use (7 atoms): 8 s on 4 vCPUs (AMD EPYC).", "Our DFT code, r²SCAN+rVV10 single point, 2 runs (7 atoms, 32 k-points): 11 s and 12 s (spin-polarised) on 4 vCPUs (Intel Xeon).", "Our DFT code, r²SCAN+rVV10 relaxation (7 atoms, 32 k-points, 6 steps): 24 s on 4 vCPUs (Intel Xeon).", "Our DFT code, r²SCAN+rVV10 relaxation (7 atoms, 147 k-points, 5 steps): 11 s on 16 vCPUs (Intel Xeon).", "Our DFT code, r²SCAN+rVV10 single point with band energies, 4 runs (7 atoms, 32 k-points): from 10 s (bands at 16 k-points) to 32 s (bands at 41 k-points) on 4 vCPUs (Intel Xeon), summing to 65 s.", "Our DFT code, r²SCAN+rVV10+SOC single point with band energies, 2 runs (7 atoms, 32 k-points): 13 s (bands at 7 k-points) and 20 s (with a search for the band edges over many further k-points) on 16 vCPUs (Intel Xeon).", "Together these used 20 vCPU-minutes."]}}